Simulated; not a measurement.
{"material": "amorphous SiO₂/largely crystalline HfO₂ with an oxide layer of 50% Sn and 50% Zr", "family": "dipole layers between amorphous silica and largely crystalline hafnia", "design": {"dopant": "Zr", "codopant": "Sn", "share": 50}, "added_cations_1e14_per_cm2": {"Sn": 3.63, "Zr": 3.63}, "method": "Learned potentials made this structure. NEP89 quenched the two films, and PET-MAD relaxed them, and then, with every mass set to 25 u, melted the middle of the stack at 5000 K, held it at 3200 K for 4.5 ps, cooled it to 1400 K in 9 ps and then to 100 K, and relaxed it. r²SCAN at 500 eV (PAW, Γ point, dipole correction) then relaxed it for up to 12 steps, towards 0.12 eV/Å. Atoms tagged 0 stayed where the potentials put them, and those tagged 2 moved as one body. The undoped stacks' and crystalline oxides' values were calculated beforehand in the DFT code, with the same PAW files. A threshold shift is the vacuum step of a blank, which is the same stack with a layer of HfO₂, less this stack's.", "check_against_measurements": "This method missed its check: for six elements, differences between mean shifts were 0.32 V off, where 0.25 was allowed and predicting no change gives 0.44. That supports a large change's direction, and not its size. The other quantities are unchecked. No measured shift was compared for Sn. No measured shift was compared for Zr.", "limits": "There is no silicon channel, gate metal or fixed charge, and the layer was put at the interface by hand. The potentials have no explicit long-range electrostatics. PET-MAD's energies favour large dipoles more than r²SCAN's do, so it probably exaggerates differences between layers. The slab's free faces can set its gap. The melt's height is fixed by an assumed volume for each oxide, which the added thickness mostly repeats.", "note": "This is one small glass. Its step scatters from glass to glass by 0.6 to 1.2 V, depending on the layer, so only the mean of many is a prediction. A state's shares are as the DFT code divides it among the atoms, and another division would give other shares.", "zero_of_the_shifts": "The blank only adds HfO₂ to HfO₂, which should shift nothing, yet its vacuum step lies 0.26 ± 0.05 V from that of the stack with no layer, for an unknown cause. So the zero of these shifts is unsure by about that much, and those from the blank were mostly more negative than the measured ones. This layer's mean shift is negative from the blank and positive from the stack with no layer, so the calculation doesn't show which way it moves a threshold.", "threshold_shift_of_all_cells_V": {"mean": -0.092, "standard_error": 0.066, "cells": 121, "mean_from_the_stack_with_no_layer": 0.193}, "r2SCAN": {"vacuum_step_hafnia_less_silica_eV": -1.28, "slab_gap_eV": 3.238, "highest_filled_state_shares": {"O": 0.96, "Si": 0.0, "Hf": 0.03, "Zr": 0.0, "Sn": 0.01}, "lowest_empty_state_shares": {"O": 0.59, "Si": 0.03, "Hf": 0.05, "Zr": 0.02, "Sn": 0.32}, "threshold_shift_V": -0.497, "largest_force_left_eV_per_angstrom": 0.075, "dopants": {"Sn": {"effective_coordination_number": 4.54, "oxygen_bond_angstrom": 2.009, "share_of_its_oxygens_on_Si": 0.47, "share_of_its_oxygens_on_Hf": 0.47}, "Zr": {"effective_coordination_number": 5.44, "oxygen_bond_angstrom": 2.097, "share_of_its_oxygens_on_Si": 0.36, "share_of_its_oxygens_on_Hf": 0.68}}, "Si_O_Si_bridges": 41, "oxygens_on_one_Si": 14, "O_O_bonds": 0}, "structure_from_the_learned_potentials": {"cell_angstrom": [10.5, 10.5, 30.0], "elements": "O O Si O Si Si Si O O O O Si O O O O O O O Si O Si O Si O Si Si O O Si O Si O O O O O Si O O Si O Si Si O O Si O O O O Si Si O O O Si O Si O O O O O O O O Si O Si Si O O O O O Hf O O Hf Hf Hf O O Hf O O O O O Hf O O Hf Hf Hf Hf O O O O O Hf O Hf O O O Hf O O O O O O O Hf Hf Hf Hf Hf O Hf Hf O O O O O O Hf O O Hf O O O Hf O O Hf O O O O O Zr O O O Zr O O O O O Sn O Sn Zr Zr O O O Sn Sn O O", "tags": "101011100100100101101010100100100100001110111010000001001110011101100010112121111111211222211212121111211221211222221111112121111111211112211111111111111111111111111111", "positions_angstrom": [[3.553, 1.617, 10.342], [4.858, 1.587, 7.841], [5.024, 6.891, 9.715], [4.294, 5.002, 6.919], [7.233, 1.99, 14.793], [2.849, 2.288, 11.676], [3.105, 5.507, 11.636], [9.667, 4.363, 6.323], [8.791, 8.791, 8.467], [1.278, 1.819, 11.532], [9.619, 6.216, 7.987], [8.195, 3.984, 6.944], [4.344, 5.828, 10.69], [8.882, 0.385, 5.372], [7.023, 5.058, 6.588], [9.754, 3.241, 10.549], [2.601, 3.229, 6.107], [3.37, 1.757, 13.127], [7.398, 2.066, 10.466], [2.325, 1.642, 6.208], [3.324, 6.445, 13.029], [7.65, 1.052, 6.218], [1.948, 10.271, 14.045], [9.894, 7.629, 8.723], [4.226, 9.457, 12.124], [5.708, 5.776, 7.176], [1.197, 8.036, 6.447], [10.458, 3.308, 13.166], [0.794, 8.129, 8.045], [0.125, 5.529, 6.893], [5.813, 8.022, 10.577], [8.999, 10.402, 8.472], [2.305, 1.253, 7.811], [6.987, 2.781, 13.376], [0.942, 1.291, 5.466], [7.701, 0.554, 7.77], [5.988, 5.991, 8.763], [3.509, 1.893, 8.718], [6.916, 10.208, 11.587], [10.065, 6.132, 12.42], [7.094, 4.359, 12.939], [0.524, 9.231, 5.595], [5.792, 9.01, 11.885], [2.69, 1.204, 14.511], [6.492, 0.543, 14.608], [8.339, 3.732, 8.541], [10.336, 2.479, 11.823], [3.242, 3.494, 8.728], [4.696, 9.592, 7.284], [5.389, 7.23, 6.514], [7.774, 2.646, 6.165], [4.857, 0.524, 6.583], [4.173, 8.086, 7.192], [1.175, 8.335, 12.204], [3.883, 7.493, 8.685], [3.593, 0.827, 5.599], [8.18, 3.474, 10.162], [3.667, 0.998, 15.748], [0.52, 7.002, 11.518], [1.544, 5.079, 7.553], [6.196, 0.616, 5.684], [10.334, 4.149, 16.119], [8.114, 5.026, 14.01], [10.097, 7.492, 10.292], [0.556, 6.672, 5.826], [9.125, 0.234, 10.026], [2.981, 3.905, 11.805], [10.387, 0.167, 5.952], [2.803, 8.039, 6.331], [2.924, 4.26, 7.322], [8.059, 0.747, 11.13], [10.269, 0.291, 7.562], [5.071, 2.773, 21.332], [8.544, 1.09, 21.801], [6.112, 4.518, 22.804], [8.174, 4.565, 17.965], [1.837, 6.264, 23.781], [5.048, 6.26, 21.35], [10.062, 6.273, 19.066], [1.519, 6.258, 20.056], [7.102, 6.316, 17.414], [0.243, 2.353, 16.863], [1.344, 1.999, 15.0], [8.5, 8.109, 21.809], [9.522, 1.015, 23.559], [7.66, 2.804, 20.069], [0.56, 4.441, 20.513], [6.11, 1.017, 22.811], [8.308, 2.765, 23.906], [3.167, 8.016, 23.742], [7.0, 6.27, 22.186], [2.552, 9.892, 18.113], [6.682, 2.787, 16.086], [1.838, 9.761, 23.785], [4.088, 7.988, 21.866], [7.001, 2.766, 22.186], [1.594, 2.704, 19.956], [8.306, 6.26, 23.901], [9.036, 7.012, 16.732], [0.52, 0.822, 20.226], [9.689, 9.297, 14.538], [9.378, 9.498, 18.534], [9.524, 4.516, 23.546], [1.958, 2.409, 17.915], [3.823, 4.945, 17.837], [3.163, 1.013, 23.732], [0.086, 2.757, 22.843], [5.066, 9.566, 17.013], [7.001, 9.767, 22.189], [8.533, 4.374, 21.838], [2.539, 6.204, 21.912], [8.306, 9.761, 23.912], [0.085, 6.263, 22.845], [0.084, 9.761, 22.854], [6.11, 8.017, 22.813], [0.798, 4.51, 24.619], [4.076, 4.508, 21.845], [4.113, 1.033, 21.872], [6.889, 9.948, 18.184], [9.06, 4.513, 19.814], [8.936, 7.915, 19.824], [3.764, 4.985, 15.826], [9.523, 8.016, 23.555], [9.761, 8.996, 16.537], [3.165, 4.517, 23.731], [7.838, 6.159, 20.323], [5.648, 0.997, 18.663], [2.591, 9.813, 21.906], [2.98, 7.927, 20.086], [6.212, 6.926, 15.682], [0.308, 6.032, 16.864], [5.038, 9.75, 21.338], [0.797, 1.016, 24.628], [9.014, 1.048, 19.762], [3.824, 8.178, 14.977], [1.123, 8.025, 16.841], [3.12, 4.475, 19.929], [1.836, 2.762, 23.779], [0.796, 8.01, 24.626], [8.027, 1.2, 18.005], [1.817, 9.68, 20.027], [1.871, 5.701, 18.108], [5.818, 4.997, 18.26], [2.547, 2.738, 21.883], [9.264, 1.202, 12.258], [7.594, 9.935, 20.188], [10.277, 0.572, 14.277], [7.67, 9.359, 16.373], [7.54, 4.449, 11.322], [4.499, 2.997, 17.813], [6.579, 2.948, 18.066], [0.796, 6.231, 14.954], [10.103, 2.74, 18.872], [4.259, 6.939, 17.739], [1.758, 6.082, 10.972], [8.85, 1.78, 15.016], [10.067, 5.029, 14.035], [5.657, 5.07, 13.147], [2.807, 8.589, 13.216], [3.827, 1.098, 17.807], [6.094, 9.193, 15.161], [0.47, 8.174, 20.353], [7.147, 7.9, 18.598], [3.121, 1.098, 19.963], [4.74, 6.083, 14.561], [3.194, 8.36, 17.008], [6.196, 8.334, 13.302], [0.014, 0.394, 16.423]]}, "structure_after_r2SCAN": {"cell_angstrom": [10.5, 10.5, 30.0], "elements": "O O Si O Si Si Si O O O O Si O O O O O O O Si O Si O Si O Si Si O O Si O Si O O O O O Si O O Si O Si Si O O Si O O O O Si Si O O O Si O Si O O O O O O O O Si O Si Si O O O O O Hf O O Hf Hf Hf O O Hf O O O O O Hf O O Hf Hf Hf Hf O O O O O Hf O Hf O O O Hf O O O O O O O Hf Hf Hf Hf Hf O Hf Hf O O O O O O Hf O O Hf O O O Hf O O Hf O O O O O Zr O O O Zr O O O O O Sn O Sn Zr Zr O O O Sn Sn O O", "tags": "101011100100100101101010100100100100001110111010000001001110011101100010112121111111211222211212121111211221211222221111112121111111211112211111111111111111111111111111", "positions_angstrom": [[3.581, 1.555, 10.311], [4.858, 1.587, 7.841], [5.008, 6.863, 9.7], [4.294, 5.002, 6.919], [7.323, 1.823, 14.674], [2.869, 2.196, 11.642], [3.081, 5.408, 11.578], [9.667, 4.363, 6.323], [8.791, 8.791, 8.467], [1.303, 1.695, 11.499], [9.619, 6.216, 7.987], [8.195, 3.984, 6.944], [4.309, 5.785, 10.64], [8.882, 0.385, 5.372], [7.023, 5.058, 6.588], [9.775, 3.143, 10.497], [2.601, 3.229, 6.107], [3.439, 1.644, 13.052], [7.401, 2.019, 10.435], [2.325, 1.642, 6.208], [3.342, 6.319, 12.971], [7.65, 1.052, 6.218], [2.013, 10.136, 13.941], [9.894, 7.629, 8.723], [4.262, 9.353, 12.097], [5.708, 5.776, 7.176], [1.197, 8.036, 6.447], [10.529, 3.226, 13.09], [0.794, 8.129, 8.045], [0.125, 5.529, 6.893], [5.839, 7.979, 10.519], [8.999, 10.402, 8.472], [2.305, 1.253, 7.811], [7.069, 2.626, 13.263], [0.942, 1.291, 5.466], [7.701, 0.554, 7.77], [5.988, 5.991, 8.763], [3.509, 1.893, 8.718], [6.928, 10.153, 11.54], [9.992, 6.036, 12.343], [7.127, 4.226, 12.896], [0.524, 9.231, 5.595], [5.83, 8.939, 11.832], [2.764, 1.057, 14.415], [6.585, 0.376, 14.485], [8.339, 3.732, 8.541], [10.368, 2.386, 11.766], [3.242, 3.494, 8.728], [4.696, 9.592, 7.284], [5.389, 7.23, 6.514], [7.774, 2.646, 6.165], [4.857, 0.524, 6.583], [4.173, 8.086, 7.192], [1.194, 8.199, 12.196], [3.883, 7.493, 8.685], [3.593, 0.827, 5.599], [8.2, 3.418, 10.139], [3.759, 0.804, 15.622], [0.496, 6.906, 11.489], [1.544, 5.079, 7.553], [6.196, 0.616, 5.684], [10.427, 4.009, 15.992], [8.122, 4.87, 14.003], [10.103, 7.485, 10.286], [0.556, 6.672, 5.826], [9.15, 0.226, 10.017], [2.979, 3.811, 11.759], [10.387, 0.167, 5.952], [2.803, 8.039, 6.331], [2.924, 4.26, 7.322], [8.06, 0.708, 11.111], [10.269, 0.291, 7.562], [5.176, 2.567, 21.136], [8.644, 0.876, 21.61], [6.212, 4.31, 22.609], [8.263, 4.349, 17.796], [1.937, 6.056, 23.586], [5.157, 6.053, 21.147], [10.159, 6.068, 18.897], [1.605, 6.08, 19.899], [7.205, 6.116, 17.253], [0.303, 2.19, 16.71], [1.423, 1.861, 14.886], [8.591, 7.897, 21.612], [9.622, 0.807, 23.363], [7.758, 2.602, 19.899], [0.662, 4.248, 20.345], [6.211, 0.809, 22.616], [8.408, 2.557, 23.71], [3.267, 7.808, 23.547], [7.1, 6.062, 21.99], [2.605, 9.731, 17.947], [6.741, 2.624, 15.945], [1.938, 9.553, 23.589], [4.192, 7.78, 21.672], [7.101, 2.558, 21.991], [1.689, 2.516, 19.791], [8.406, 6.052, 23.706], [9.136, 6.832, 16.599], [0.615, 0.627, 20.058], [9.756, 9.148, 14.377], [9.478, 9.324, 18.378], [9.624, 4.308, 23.351], [2.034, 2.233, 17.757], [3.919, 4.75, 17.7], [3.263, 0.806, 23.537], [0.186, 2.55, 22.647], [5.14, 9.379, 16.901], [7.101, 9.56, 21.994], [8.625, 4.187, 21.648], [2.656, 6.009, 21.724], [8.406, 9.554, 23.716], [0.185, 6.055, 22.65], [0.185, 9.553, 22.659], [6.21, 7.809, 22.618], [0.898, 4.303, 24.423], [4.183, 4.301, 21.661], [4.219, 0.827, 21.687], [6.962, 9.764, 18.037], [9.163, 4.308, 19.632], [9.028, 7.71, 19.635], [3.785, 4.785, 15.685], [9.623, 7.808, 23.359], [9.837, 8.832, 16.373], [3.265, 4.309, 23.535], [7.922, 5.958, 20.114], [5.736, 0.818, 18.528], [2.704, 9.601, 21.718], [3.068, 7.737, 19.879], [6.277, 6.751, 15.551], [0.431, 5.88, 16.722], [5.147, 9.541, 21.136], [0.897, 0.808, 24.432], [9.118, 0.841, 19.58], [3.89, 8.02, 14.884], [1.216, 7.861, 16.686], [3.224, 4.263, 19.75], [1.936, 2.555, 23.584], [0.896, 7.802, 24.431], [8.11, 1.006, 17.828], [1.896, 9.492, 19.861], [1.977, 5.534, 17.963], [5.91, 4.814, 18.089], [2.661, 2.537, 21.697], [9.287, 1.131, 12.226], [7.684, 9.739, 20.008], [10.363, 0.416, 14.139], [7.755, 9.174, 16.229], [7.583, 4.391, 11.297], [4.592, 2.811, 17.653], [6.67, 2.756, 17.918], [0.876, 6.095, 14.797], [10.19, 2.543, 18.723], [4.355, 6.745, 17.576], [1.713, 5.958, 10.941], [8.939, 1.631, 14.924], [10.074, 4.922, 13.949], [5.673, 4.898, 13.088], [2.85, 8.441, 13.152], [3.915, 0.928, 17.677], [6.162, 9.032, 15.044], [0.556, 7.98, 20.18], [7.24, 7.711, 18.417], [3.214, 0.898, 19.791], [4.767, 5.93, 14.48], [3.286, 8.187, 16.913], [6.266, 8.195, 13.198], [0.108, 0.215, 16.271]]}, "run_times": ["melt and quench of 2 cells with the learned potential PET-MAD, 64 runs (168 atoms): 2,034 to 7,077 s each on 4 vCPUs (AMD EPYC, Intel Xeon).", "r²SCAN relaxation, 127 runs (168 atoms): 129 to 1,223 s each on 16 vCPUs (AMD EPYC, Intel Xeon).", "HSE06 single point, 4 runs (168 atoms): 592 to 696 s each on 16 vCPUs (AMD EPYC, Intel Xeon)."]}